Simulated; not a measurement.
{"formula": "CsNaTe", "space_group": "P4/nmm", "property": "point defect", "of": {"defect": "Ba on Cs's site"}, "method": {"name": "r²SCAN+rVV10 supercell at one k-point, searched from several starting structures in PBEsol, corrected for its size, and set against HSE06's band edges", "program": "VASP 6.6.1, with our DFT code for the band edges and the permittivity, and pydefect 0.10.1 for the correction"}, "notes": ["Charges from +1 to −1 were calculated, in a supercell of 48 atoms whose images lie 13.6 Å apart. There, at one mean-value k-point, away from Γ, VASP relaxed ten defect structures with PBEsol, and then, with r²SCAN+rVV10, the best at each charge that the defect held. A relaxation stops, often at its first step in the second functional, once it is predicted to gain under 4 meV more in the first or 8 meV in the second, and that gain is counted. One that runs out of steps may have up to 50 meV left. The size correction (after Kumagai and Oba) uses a static permittivity of 7.3 to 7.6 by axis.", "The remaining notes are on the crystal's structure and ground state.", "The gap in r²SCAN+rVV10 is typically 20 to 30% too narrow, by our tests.", "With spin–orbit coupling a gap in r²SCAN+rVV10 is usually too narrow, so it needn't be nearer the real one than the gap without."], "caution": "Some of these results are doubtful; see the notes after them.", "structure": {"origin_choice": 2, "cell": {"a": 5.278, "c": 8.508}, "sites": [["Cs", "2c", 0.25, 0.25, 0.3449], ["Na", "2a", 0.75, 0.25, 0], ["Te", "2c", 0.25, 0.25, 0.7998]], "relaxed_in": "r²SCAN+rVV10", "starting_structure": "a calculated one from the Materials Project"}, "values": {"host_band_gap_eV": 2.9, "stable_charges": [1, 0], "transition_levels": [{"charges": "+1/0", "above_valence_band_eV": 2.84, "below_conduction_band_eV": 0.06, "kind": "shallow donor"}], "formation_energy_with_fermi_level_at_valence_band_top_eV": {"+1": -1.67, "0": 1.17}, "formation_energy_with_fermi_level_in_mid_gap_eV": -0.22, "growth_for_these_energies": {"favours_the_defect": "most", "chemical_potentials_from_elements_at_0_K_eV": {"Ba": -0.55, "Cs": -0.05}, "in_equilibrium_with": ["elemental Na", "solid BaTe from the Materials Project"]}}, "ground_state": {"method": "r²SCAN+rVV10", "program": "our DFT code", "energy_above_hull_meV_per_atom": 0, "magnetic_order": "none"}, "notes_on_the_results": {"notes": ["Aligned by the mean electrostatic potential, HSE06's valence-band top lies 0.28 eV below r²SCAN+rVV10's, and its conduction-band bottom 0.02 eV above r²SCAN+rVV10's, whose gap is 2.59 eV with the supercell's settings. These values leave out spin–orbit coupling, which narrows the ground state's gap by 0.25 eV. Unless it is said below, a deep level stays put while those edges move, so its depth changes by that edge's shift.", "The level (+1/0) is shallow: no deeper state of its electron was found by a search that began in PBEsol, and a hydrogen-like model with a calculated band mass of 0.25 free-electron masses binds it by roughly 0.061 eV.", "At a charge of +1, it has 6 Te at 3.66 to 4.36 Å, 4 Na at 3.88 Å and 3 Cs at 4.76 Å, where Cs had 6 Te at 3.87 to 4.64 Å, 4 Na at 3.95 Å and 4 Cs at 4.57 Å (of which 1 Cs is now 4.77 Å away).", "At a charge of −1 the extra electrons spread widely from each of the search's usual starting structures that settled in PBEsol, whose conduction band lies too low. So four distorted starting structures were relaxed again at a k-point where that band lies 0.47 eV higher. None gave a settled structure with those electrons localised in the gap. A DX centre isn't ruled out.", "With the Fermi level less than 1.67 eV above the valence-band top its energy is below zero, so it would form until it had pushed the Fermi level back.", "Only the nearest neighbours are listed, so longer bonds may be left out. HSE06 often makes so wide a gap too narrow, by a few tenths of an eV or, in the widest, by over 2 eV, so levels may lie further from one edge or both than is given, and one just inside the true gap may be missed. The edges' error also passes into the formation energies of charged states, and of those with a shallow or localised carrier.", "The remaining notes are on the crystal's structure and ground state.", "Learned potentials relaxed some other structures of this formula and put them higher, and DFT didn't calculate them, so one may still be lower."], "on_the_method": {"known_error": "Twenty donors' levels were 0.15 eV from measured ones on average, but the seven deeper than 0.1 eV were 0.4 off and the worst 1.4; formation energies were 0.5 eV off for Schottky and Frenkel pairs, nearly all in halides, and a like calculation of neutral oxygen vacancies was 0.8 eV off."}}, "run_times": {"this_property": ["Our DFT code, r²SCAN single point, 2 runs (6 atoms): 7 s (36 k-points) and 8 s (150 k-points) on 4 vCPUs (AMD EPYC).", "Our DFT code, r²SCAN single point with band energies, 2 runs (6 atoms, 36 k-points): 8 s (bands at 12 k-points) and 12 s (bands at 46 k-points) on 4 vCPUs (AMD EPYC).", "Our DFT code, HSE06 single point with band energies (6 atoms, 75 k-points, bands at 2 k-points): 43 s on 16 vCPUs (Intel Xeon).", "Our DFT code, r²SCAN single point with band energies (6 atoms, 72 k-points, bands at 4 k-points): 13 s on 4 vCPUs (Intel Xeon).", "Our DFT code, r²SCAN DFPT Γ-point phonons, permittivity and Born charges with their ground state (6 atoms, 64 k-points, further k-points of its own for the field's response): 15 s on 16 vCPUs (AMD EPYC).", "pydefect, finite-size charge corrections, 9 runs: 2 to 4 s each on 4 vCPUs (Intel Xeon), summing to 26 s.", "Its runs, timed or not, include those on the perfect crystal, and any on an element, but not those behind its hull of competing phases."]}}